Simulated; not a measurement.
{"formula": "CaFe4B4", "space_group": "P4_2/n", "property": "magnetic ground state among collinear orders", "method": {"name": "r²SCAN", "program": "dft", "known_error": "On metals of V to Ni other than oxides and halides in our tests, it told rightly whether a magnet has a net moment or is an antiferromagnet in 82 of 96, made strong magnets' net moments 14% too large on average, and gave moments to 13 of 22 that have no magnetic order. Its competing phases and elements may have used any of our builds. Put on one zero, their energies agreed within 0.13 meV per atom in nine of ten, but about one magnetic run in fifty ended in another state."}, "notes": ["The moments are spins alone, and a site's is that within a sphere whose radius is about 0.4 of its atom's shortest bond.", "r²SCAN puts the magnetic metals Cr, Fe and Co too low in energy beside many of their compounds, so one that has been made can seem unstable, most of all where that element is among its competing phases.", "Plain r²SCAN's moments in the antiferromagnetic metals that we tested were about right where the measured ones are large, but 1 to 2 μB too high where those are about 2 μB or less. Plain r²SCAN also gives moments, small or large, to many metals that have no magnetic order."], "caution": "Some of these results are doubtful; see the notes after them.", "structure": {"origin_choice": 2, "cell": {"a": 7.016, "c": 3.868}, "sites": [["Ca", "2a", 0.25, 0.25, 0.25], ["Fe", "8g", 0.1182, 0.6304, 0.1316], ["B", "8g", 0.0567, 0.9211, 0.1367]], "relaxed_in": "r²SCAN", "starting_structure": "a calculated one from the Alexandria database"}, "values": {"magnetic_order": "antiferromagnetic", "kind_of_order_is_decided_in_this_method": true, "net_moment_μB_per_formula_unit": 0.0, "site_moments_μB": {"Fe": [1.82, -1.82]}, "list_of_orders": [{"order": "the ground state's order (spins opposed in all of the Fe–Fe pairs at 2.50 Å, half at 2.62 Å, none at 2.63 Å and all at 3.90 Å)", "energy_meV_per_magnetic_atom": -90}, {"order": "spins opposed in all of the Fe–Fe pairs at 2.50 Å, half at 2.62 Å, none at 2.63 Å and half at 3.90 Å", "energy_meV_per_magnetic_atom": -67}, {"order": "spins opposed in all of the Fe–Fe pairs at 2.50 Å, half at 2.62 Å, none at 2.63 Å and none at 3.90 Å", "energy_meV_per_magnetic_atom": -41}, {"order": "spins opposed in none of the Fe–Fe pairs at 2.50 Å, none at 2.62 Å, all at 2.63 Å and all at 3.90 Å", "energy_meV_per_magnetic_atom": -5.1}, {"order": "parallel spins (1.4 μB on Fe)", "energy_meV_per_magnetic_atom": 0}]}, "ground_state": {"method": "r²SCAN", "program": "dft", "energy_above_hull_meV_per_atom": 37}, "notes_on_the_results": {"notes": ["By their coarse meshes of k-points, the list's energies can be several meV off.", "Spins are opposed in all of the Fe–Fe pairs at 2.50 Å and in half at 2.62 Å.", "This is the lowest state found from 36 collinear starts. The list's distances and energies, per Fe, are from rougher runs with fewer k-points, on the structure relaxed from parallel spins. With the two compared states relaxed and with the full k-points, this state lies 99 meV per Fe below parallel spins. The list leaves out further states, from −0.4 up."]}}